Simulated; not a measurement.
{"formula": "SrYAgSe3", "space_group": "P2_1/m", "property": "spin–orbit splittings at the band edges", "method": {"name": "r²SCAN with spin–orbit coupling", "program": "dft", "known_error": "In our tests on 11 semiconductors with no atom heavier than tellurium, r²SCAN's split-off energies were typically 5% under the measured ones (in Carrier and Wei, arXiv:cond-mat/0403409), while its gaps are usually too narrow, and its spin splittings have had only one test against measurement (Sakano et al., arXiv:1205.3005)."}, "notes": ["The bands, and so the gap, were made self-consistent with spin–orbit coupling, with no atom moved.", "The crystal has an inversion, which with time reversal keeps every level twofold, so no band's spins are split.", "Coordinates of k are in the reciprocal axes of the conventional cell.", "The remaining notes are on the crystal's structure and ground state.", "r²SCAN+rVV10 puts Cu's and Ag's filled d levels too high, so such a compound's gap is typically 0.6 to 1.1 eV too narrow, and can close."], "values": {"r²SCAN_gap_without_the_coupling_eV": 1.24, "r²SCAN_gap_with_the_coupling_eV": 1.21, "valence_top_at": "Γ", "conduction_bottom_at": "zone-boundary point k = (0, 0, 0.5)", "valence_spin_splitting_meV": 0, "valence_spin_splitting_coefficient_α_eV_Å": 0, "conduction_spin_splitting_meV": 0, "conduction_spin_splitting_coefficient_α_eV_Å": 0}, "structure": {"cell": {"a": 8.38, "b": 4.149, "c": 9.247, "beta": 104.41}, "sites": [["Ag", "2e", 0.0893, 0.25, 0.0846], ["Sr", "2e", 0.2, 0.25, 0.7439], ["Y", "2e", 0.6769, 0.25, 0.665], ["Se", "2e", 0.0964, 0.25, 0.3712], ["Se", "2e", 0.562, 0.25, 0.3441], ["Se", "2e", 0.7387, 0.25, 0.9837]], "relaxed_in": "r²SCAN+rVV10", "starting_structure": "a calculated one from the Alexandria database"}, "ground_state": {"method": "r²SCAN+rVV10", "program": "dft", "energy_above_hull_meV_per_atom": 0, "magnetic_order": "none"}, "notes_on_the_results": {"notes": ["Without the coupling, neither edge is a threefold level that lies clear of the other bands, so no split-off energy is given."]}, "run_times": {"this_property": ["r²SCAN single point, 2 runs (12 atoms): 17 s (36 k-points) and 29 s (140 k-points) on 4 vCPUs (AMD EPYC).", "r²SCAN single point with band energies (12 atoms, 36 k-points, bands at 85 k-points): 16 s on 16 vCPUs (AMD EPYC).", "r²SCAN single point with band energies, 2 runs (12 atoms, 36 k-points): 13 s (bands at 10 k-points) and 15 s (bands at 24 k-points) on 4 vCPUs (AMD EPYC).", "r²SCAN+SOC single point with band energies (12 atoms, 36 k-points, with a search for the band edges over many further k-points): 22 s on 16 vCPUs (AMD EPYC).", "Together these used 15 vCPU-minutes."]}}